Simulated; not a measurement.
{"formula": "Rb2SiCl6", "space_group": "Fm-3m", "property": "spin–orbit splittings at the band edges", "method": {"name": "r²SCAN with spin–orbit coupling", "program": "dft", "known_error": "In our tests on 11 semiconductors with no atom heavier than tellurium, r²SCAN's split-off energies were typically 5% under the measured ones (in Carrier and Wei, arXiv:cond-mat/0403409), while its gaps are usually too narrow, and its spin splittings have had only one test against measurement (Sakano et al., arXiv:1205.3005)."}, "notes": ["The bands, and so the gap, were made self-consistent with spin–orbit coupling, with no atom moved.", "The crystal has an inversion, which with time reversal keeps every level twofold, so no band's spins are split.", "The remaining notes are on the crystal's structure and ground state.", "The gap of a halide in r²SCAN+rVV10 is typically 25 to 35% too narrow, by our tests."], "values": {"r²SCAN_gap_without_the_coupling_eV": 3.57, "r²SCAN_gap_with_the_coupling_eV": 3.55, "valence_top_at": "Γ", "conduction_bottom_at": "Γ", "valence_split_off_energy_eV": 0.07, "valence_spin_splitting_meV": 0, "valence_spin_splitting_coefficient_α_eV_Å": 0, "conduction_spin_splitting_meV": 0, "conduction_spin_splitting_coefficient_α_eV_Å": 0}, "structure": {"cell": {"a": 9.732}, "sites": [["Rb", "8c", 0.25, 0.25, 0.25], ["Si", "4a", 0, 0, 0], ["Cl", "24e", 0.2287, 0, 0]], "relaxed_in": "r²SCAN+rVV10", "starting_structure": "a calculated one, made by putting other elements into a structure from the Materials Project or the Crystallography Open Database and relaxing it with the learned potential PET-OMat"}, "ground_state": {"method": "r²SCAN+rVV10", "program": "dft", "energy_above_hull_meV_per_atom": 0, "magnetic_order": "none"}, "notes_on_the_results": {"notes": ["Without the coupling, the valence edge at Γ is a threefold level. With it, the edge there is fourfold, counting spins, and a twofold level lies 70 meV lower, which is the split-off energy.", "Without the coupling, the conduction edge isn't a threefold level that lies clear of the other bands, so it gets no split-off energy."]}, "run_times": {"this_property": ["r²SCAN single point, 2 runs (9 atoms): 5 s (4×4×4 k-mesh) and 5 s (6×6×6 k-mesh) on 4 vCPUs (AMD EPYC).", "r²SCAN single point with band energies, 2 runs (9 atoms, 4×4×4 k-mesh): 5 s (bands at 2 k-points) and 6 s (bands at 20 k-points) on 4 vCPUs (AMD EPYC).", "r²SCAN+SOC single point with band energies (9 atoms, 4×4×4 k-mesh, with a search for the band edges over many further k-points): 5 s on 16 vCPUs (AMD EPYC).", "Together these used 2.7 vCPU-minutes."]}}